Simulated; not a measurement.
{"molecule": "NbI3", "what": "The cross section and rate for the ionisation of niobium triiodide by electrons, with its polarisability, in the gas", "formula": "I3Nb", "about": "Each species is calculated as one molecule in vacuum, in its lowest form found. Molecules are chosen to fill series, and some have never been made.", "series": ["The ions of MI3, in the gas", "The ions of NbX3, in the gas", "The ions of NbIₙ, in the gas"], "method": {"structure": "The lowest form found of the neutral, a triplet, from starts that the learned potential OrbMol-v2 proposed. It was relaxed in ωB97X-D3(BJ), in PySCF.", "cross_section": "The binary-encounter-Bethe (BEB) model of Kim and Rudd (Phys. Rev. A 50, 3954), a formula with no fitted constant, on the binding and kinetic energies of Hartree–Fock orbitals from PySCF 2.15.1. Those are in def2-TZVP. The level with the largest share (69%) of the orbital that ωB97X-D3(BJ)'s ion lacks is moved to ωB97M-V's vertical ionisation energy, as is any that lies above that, and the others keep Hartree–Fock's energies, which are often too deep. The rates depend strongly on those levels, so they're rougher than the peak. It's the total over all the ions that a collision gives, but leaves out excitation followed by autoionisation. Orbitals of like energies are listed together. Atoms beyond Ne have that basis uncontracted, and SBKJC core potentials, after Huo and Kim (Chem. Phys. Lett. 319, 576). Ionisation from those cores is left out.", "on_G₀W₀'s_levels": "The same sum, on ωB97X-D3(BJ)'s orbitals in that basis, with their binding energies from PySCF's G₀W₀ (density-fitted, by analytic continuation), and with no level moved. Each estimates a band of the photoelectron spectrum, without spin–orbit coupling, though beyond about 20 eV a real band often breaks up into satellites. Levels that DFT puts deeper than 40 eV only keep DFT's energies, and are marked so. A level's make-up is Löwdin's, in the free atoms' orbitals. Each spin has levels of its own, which only roughly stand for the ion's multiplets.", "dipole_and_polarisability": "ωB97M-V without its VV10 term, in PySCF, with all electrons in x2c-TZVPPall and diffuse functions. The polarisability is the electronic part alone, from the dipole in small static fields."}, "checks_against_measurements": ["On 1 measured peak cross section of a transition metal's compound, BEB on Hartree–Fock's levels is off by 0.30 Å² (2.0%), but that is too few to judge. BEB on G₀W₀'s levels is off by 9.7%.", "The rates, and the cross sections away from the peak, aren't checked.", "On 23 measured first photoelectron bands of transition metals' compounds (mostly closed shells), G₀W₀ is off by a mean of 0.25 eV (2.6%) and at most 0.7 eV, which passes the limit of 5% that was set beforehand. Their deeper levels aren't checked.", "On 16 measured polarisabilities (of hydrides, halides, three metallocenes and OsO4), ωB97M-V is off by a mean of 0.31 Å³ (3.6%), which passes the limit of 6% that was set beforehand, as do its trends. It had no case like this one, so this counts as unchecked."], "doubts": ["Some of these results are doubtful; see the notes after them."], "vertical_ionisation_energy_eV": {"ωB97M-V": 7.73, "PBE0-D3(BJ)": 7.48, "r²SCAN-D4": 7.28, "B2GP-PLYP-D3(BJ)": 7.16, "CCSD(T)": 7.3}, "Hartree–Fock_orbitals_[binding_eV,kinetic_eV,electrons]": [[9.3, 26.1, 1, "moved to the ionisation energy"], [10.1, 13.6, 2], [10.7, 12.9, 2], [10.7, 28.7, 1], [11.0, 12.8, 3], [11.1, 13.4, 3], [11.1, 17.1, 1], [12.0, 17.9, 3], [12.2, 19.9, 1], [12.8, 15.4, 1], [12.9, 35.8, 1], [13.4, 26.2, 1], [24.3, 11.3, 4], [24.8, 10.8, 2], [45.2, 46.8, 1], [46.8, 45.5, 2], [49.3, 45.4, 2], [50.2, 45.1, 1], [76.2, 31.1, 1], [78.6, 30.7, 1]], "BEB_cross_section_Å²": {"8 eV": 0.0365, "10 eV": 0.321, "12 eV": 1.77, "15 eV": 5.77, "20 eV": 11.0, "30 eV": 16.4, "50 eV": 19.4, "70 eV": 19.2, "100 eV": 17.7, "200 eV": 13.0, "500 eV": 7.21, "1000 eV": 4.27}, "its_peak": {"eV": 56, "Å²": 19.5}, "BEB_rate_coefficient_for_Maxwellian_electrons_m³_per_s": {"kT = 2 eV": {"value": 1e-15, "with_the_methods'_highest_and_lowest_ionisation_energies": [1e-15, 1.2e-15]}, "kT = 3 eV": {"value": 7.2e-15, "with_the_methods'_highest_and_lowest_ionisation_energies": [7.2e-15, 7.7e-15]}, "kT = 5 eV": {"value": 4e-14, "with_the_methods'_highest_and_lowest_ionisation_energies": [4e-14, 4.2e-14]}, "kT = 10 eV": {"value": 1.7e-13, "with_the_methods'_highest_and_lowest_ionisation_energies": [1.7e-13, 1.8e-13]}}, "on_G₀W₀'s_levels": {"G₀W₀_levels_[binding_eV,kinetic_eV,electrons,make-up]": [[7.8, 36.0, 1, "50% Nb 4d, 48% I 5p"], [8.6, 37.8, 1, "74% Nb 4d"], [9.7, 13.8, 2, "99% I 5p"], [10.2, 13.4, 2, "92% I 5p"], [10.5, 13.4, 5, "97% I 5p"], [10.7, 14.4, 2, "86% I 5p"], [10.7, 24.1, 1, "52% I 5p, 47% Nb 4d"], [11.2, 18.9, 3, "73% I 5p, 23% Nb 4d"], [11.4, 20.5, 1, "66% I 5p, 30% Nb 4d"], [12.0, 16.1, 1, "79% I 5p"], [12.1, 19.3, 1, "71% I 5p"], [20.8, 11.5, 4, "93% I 5s"], [21.3, 11.0, 2, "86% I 5s"], [41.7, 45.8, 2, "99% Nb 4p", "DFT's"], [43.4, 45.3, 4, "99% Nb 4p", "DFT's"], [68.1, 31.1, 2, "98% Nb 4s", "DFT's"]], "BEB_cross_section_Å²": {"8 eV": 0.0239, "10 eV": 0.43, "12 eV": 2.78, "15 eV": 7.4, "20 eV": 12.9, "30 eV": 19.0, "50 eV": 22.0, "70 eV": 21.6, "100 eV": 19.7, "200 eV": 14.4, "500 eV": 7.93, "1000 eV": 4.68}, "its_peak": {"eV": 54, "Å²": 22.0}, "BEB_rate_coefficient_for_Maxwellian_electrons_m³_per_s": {"kT = 2 eV": 1.4e-15, "kT = 3 eV": 9.2e-15, "kT = 5 eV": 4.9e-14, "kT = 10 eV": 2.1e-13}, "agreement": "Its first level, at 7.78 eV, is within 1% of ωB97M-V's vertical ionisation energy without its spin–orbit shift. Its peak is 13% above that on Hartree–Fock's levels, and its rate at kT = 3 eV is 29% above theirs."}, "in_ωB97M-V": {"dipole_moment_D": 0.92, "mean_polarisability_Å³": 25.5}, "atoms_in_ωB97X-D3(BJ)_Å": "Nb 0.000 0.000 0.000; I 0.501 1.565 -1.998; I 1.764 -0.645 1.801; I -2.317 -1.109 0.415", "notes_on_the_results": {"doubts": ["ωB97M-V is 0.42 eV from CCSD(T) for the vertical ionisation energy, so the main value is unsure."]}, "run_times": ["ωB97X-D3(BJ) relaxations of a neutral species, with its vibrations, and its single points in four functionals and with spin–orbit coupling, and its ions at that structure, its Hartree–Fock orbitals and its dipole in small fields, in PySCF (4 atoms): 1,574 s on 8 vCPUs (AMD EPYC).", "ωB97X-D3(BJ) single points of a neutral and its cation, with the neutral's Hartree–Fock orbitals and G0W0 levels, in PySCF (4 atoms): 406 s on 8 vCPUs (AMD EPYC)."]}